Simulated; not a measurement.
{"formula": "ZnWN2", "space_group": "P6_3/mmc", "property": "point defect", "of": {"defect": "Ce on Zn's site"}, "method": {"name": "HSE06 supercell at one k-point, with the atoms held where r²SCAN left them after a search in PBEsol, and corrected for its size", "program": "VASP 6.6.1, with our DFT code for the band gap and the permittivities, our DFT code for the step to the valence-band top, and pydefect 0.10.1 for the correction", "known_error": "Levels of a 4f shell weren't checked against measurement, but in r²SCAN Eu's lay 1.1 and 2.9 eV nearer the valence band, in two crystals, than an empirical model of spectra puts them. Any check of this hybrid's levels against measurement, here or in the notes, used r²SCAN's step from the supercell's highest filled level to the valence-band top. None was repeated with the hybrid's own step, which is used here. That step is calculated in our DFT code, and is taken to be the same in VASP."}, "notes": ["Charges from +2 to −2 were calculated, in a supercell of 96 atoms whose images lie 10.1 Å apart. There, at one mean-value k-point, away from Γ, VASP relaxed 16 defect structures with PBEsol, and then, with r²SCAN, the best at each charge that the defect held. A relaxation stops, often at its first step in the second functional, once it is predicted to gain under 4 meV more in the first or 8 meV in the second, and that gain is counted. One that runs out of steps may have up to 50 meV left. The size correction (after Kumagai and Oba) uses a static permittivity of 18 to 36 by axis.", "Only the nearest neighbours are listed, so longer bonds may be left out."], "caution": "Some of these results are doubtful; see the notes after them.", "values": {"host_band_gap_eV": 0.96, "stable_charges": [2, 1, 0], "further_charges_may_be_stable": true, "transition_levels": [{"charges": "+2/+1", "above_valence_band_eV": 0.24, "below_conduction_band_eV": 0.72}, {"charges": "+1/0", "above_valence_band_eV": null, "below_conduction_band_eV": null}]}, "structure": {"cell": {"a": 2.904, "c": 10.768}, "sites": [["Zn", "2a", 0, 0, 0], ["W", "2c", "1/3", "2/3", 0.25], ["N", "4f", "1/3", "2/3", 0.6294]], "relaxed_in": "r²SCAN", "starting_structure": "a calculated one from the Open Quantum Materials Database"}, "ground_state": {"method": "r²SCAN", "program": "our DFT code", "energy_above_hull_meV_per_atom": 35, "magnetic_order": "none"}, "notes_on_the_results": {"notes": ["VASP then ran HSE06 on five of the defect's structures and on the perfect cell, with the atoms held. Those are the states that were stable in r²SCAN or might become so, with any other spin that lay lowest in PBEsol but that neither of the two could hold, and the hybrid hasn't tested any other charge. The valence-band top is the perfect cell's highest level, moved by HSE06's own step from its k-point to the true top, and the gap of 1.0 eV is HSE06's by our DFT code. These values leave out spin–orbit coupling, which hardly changes the ground state's gap. The step from the perfect cell's highest filled level to the valence-band top is 0.42 eV, by two HSE06 runs in our DFT code on r²SCAN's structures: the perfect supercell at its one k-point, and the crystal's own cell on a k-mesh. Having only one k-point shifts that level, usually downwards through the exact exchange, and counting the step from it cancels that error.", "As the Fermi level rises through the gap, the defect's charge goes from +2 to +1, then 0. (+2/+1) lies 0.24 eV above the valence-band top and 0.72 eV below the conduction-band bottom. (+1/0) isn't settled: at a charge of 0, a further electron may well be held like the one before it, but this method can't show by how much. It isn't known whether the defect can turn negative.", "Counting from the valence-band top, the study from r²SCAN's energies, in the same gap, has (+2/+1) at 0.41 eV; (+1/0) not settled.", "At a charge of +2, it has 6 N at 2.27 Å, where Zn had 6 N at 2.18 Å. At a charge of +1, with one unpaired electron and 75% of the atoms' spin on one Ce, it has 6 N at 2.30 Å, where Zn had 6 N at 2.18 Å.", "In HSE06 some of the charge is in a band at a charge of 0 and −1, so those are left out.", "Where Ce has a partly filled d or f shell, its levels are less sure, since its structures and spins come from semilocal functionals, and a hybrid too can misplace such a shell. Spin–orbit coupling is left out, though it is strong in the f shell of Ce. That near the valence-band top, and at so high a charge, (+2/+1) may not lie in the gap at all, given the error of the correction for the cell's size.", "These further numbers aren't settled. A state at a charge of 0 isn't counted, since some of the charge is in a band. If it is counted, then by HSE06's own states, at +2, +1, 0 and −1, (+1/0) lies 0.14 eV inside the conduction band. The energy of so spread an electron depends on the cell. At its one k-point, the perfect crystal's lowest empty level lies 0.39 eV above the conduction-band bottom, and the electron gains up to 0.14 eV by exchange with itself.", "The remaining notes are on the crystal's structure and ground state.", "Another structure of this formula, one built by analogy with a form of ZnMoN₂, in space group P6_3mc, lies 24 meV per atom below the crystal.", "In r²SCAN, a gap as narrow as this crystal's is often half the real one, or less."]}, "run_times": {"this_property": ["Our DFT code, r²SCAN single point (8 atoms, 192 k-points): 8 s on 4 vCPUs (Intel Xeon Platinum 8375C).", "Our DFT code, HSE06 single point with band energies (8 atoms, 243 k-points, bands at 2 k-points): 37 s on 16 vCPUs (AMD EPYC).", "Our DFT code, HSE06 single point (8 atoms, 243 k-points): 33 s on 16 vCPUs (Intel Xeon).", "Our DFT code, r²SCAN single point with band energies (8 atoms, 300 k-points, bands at 4 k-points): 6 s on 4 vCPUs (AMD EPYC).", "Our DFT code, r²SCAN DFPT Γ-point phonons, permittivity and Born charges with their ground state (8 atoms, 243 k-points, further k-points of its own for the field's response): 15 s on 16 vCPUs (AMD EPYC).", "pydefect, finite-size charge corrections, 27 runs: 2 to 9 s each on 4 vCPUs, summing to 88 s.", "Our DFT code, HSE06 single point of the perfect supercell for the step to the valence-band top (96 atoms, 1 k-point): 21 s on 16 vCPUs (Intel Xeon).", "Our DFT code, HSE06 single point with band edges for the step to the valence-band top (8 atoms, 300 k-points): 9 s on 16 vCPUs (Intel Xeon).", "Its runs, timed or not, include those on the perfect crystal, and the semilocal search for the defect's structures."]}}